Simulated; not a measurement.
{"material": "ScCu2In", "structure_type": "space group Fm-3m", "space_group": "Fm-3m (225)", "method": "Plane-wave PAW DFT, on a perfect, fully ordered crystal. r²SCAN, PBEsol and RPBE each relaxed it at 0 K within its space group, and searched its primitive cell for a lower electronic or magnetic state. Each keeps its own lattice. The main method is r²SCAN, whose lattice and moments any further method takes, with no such search. Spin–orbit coupling is left out unless it's named. Each film or square line is a flawless single crystal at 295 K, with the bulk's bands, and with walls that are assumed to scatter every electron diffusely. Grain boundaries, liners, surface states and confinement are left out, so the narrowest widths only show that model's limit. It's solved in the relaxation-time approximation, in which each state takes the transport time of the nearest patch of the Fermi surface in the bulk's full Boltzmann solution for scattering by phonons. A mean is over 192 evenly spread orientations, as for long grains in series.", "lab_check": "This model passed its lab check on elemental metals' films. With diffuse faces the main method differed from 16 measured rises in resistivity of thin single-crystal films, of 6 elemental metals and nearly all from one laboratory, by 39% on average (12 too low), where our limit for passing is 50%, and gave about half of the one magnet's. It differed from 12 less certain values by a factor of 1.5 on average. An earlier study of this model missed a stricter limit on more films. Lines are unchecked. No compound has a firm check.", "conventional_cell_by_method": {"r²SCAN": {"a_A": 6.3628}, "PBEsol": {"a_A": 6.3172}, "RPBE": {"a_A": 6.5006}}, "primitive_cell_in_r²SCAN": {"vectors_A": [[0.0, 3.1814, 3.1814], [3.1814, 0.0, 3.1814], [3.1814, 3.1814, 0.0]], "fractional_sites": [["Sc", 0.0, 0.0, 0.0], ["Cu", 0.25, 0.25, 0.25], ["Cu", 0.75, 0.75, 0.75], ["In", 0.5, 0.5, 0.5]]}, "largest_difference_from_a_fuller_solution_on_the_Cartesian_axes_at_5_to_20_nm_percent": {"r²SCAN": 0.1, "PBEsol": 0.1, "RPBE": 0.1, "r²SCAN with spin–orbit coupling": 0.1}, "widths_nm": [2, 3, 4, 5, 7, 10, 15, 20, 30, 50], "mean_resistivity_uohm_cm": {"r²SCAN": {"bulk": 14.0, "film": [45.4, 35.9, 30.8, 27.6, 23.9, 20.9, 18.5, 17.3, 16.2, 15.2], "line": [82.3, 59.8, 48.5, 41.6, 33.6, 27.6, 22.9, 20.5, 18.2, 16.4]}, "PBEsol": {"bulk": 14.1, "film": [44.7, 35.4, 30.4, 27.3, 23.6, 20.7, 18.4, 17.3, 16.1, 15.2], "line": [80.6, 58.7, 47.6, 40.9, 33.1, 27.2, 22.6, 20.4, 18.1, 16.4]}, "RPBE": {"bulk": 15.7, "film": [47.8, 38.0, 32.8, 29.5, 25.7, 22.6, 20.2, 19.0, 17.8, 16.9], "line": [85.0, 62.1, 50.6, 43.6, 35.5, 29.4, 24.6, 22.2, 19.9, 18.1]}, "r²SCAN with spin–orbit coupling": {"bulk": 14.2, "film": [45.8, 36.2, 31.1, 27.9, 24.1, 21.1, 18.7, 17.5, 16.3, 15.4], "line": [82.9, 60.3, 48.8, 41.9, 33.9, 27.8, 23.1, 20.7, 18.4, 16.6]}}, "least_and_most_of_the_orientations_tried_in_r²SCAN_uohm_cm": {"film": {"5 nm": [21.6, 31.4], "10 nm": [18.2, 22.6], "20 nm": [16.2, 18.0]}, "line": {"5 nm": [30.9, 45.9], "10 nm": [22.8, 29.4], "20 nm": [18.4, 21.3]}}, "by_top_face_in_r²SCAN_uohm_cm": {"(001), with the current along [110]": {"film": {"5 nm": 24.0, "10 nm": 19.2, "20 nm": 16.6}, "line": {"5 nm": 45.3, "10 nm": 28.9, "20 nm": 20.9}}, "(001), with the current at right angles to [110]": {"film": {"5 nm": 24.0, "10 nm": 19.2, "20 nm": 16.6}, "line": {"5 nm": 45.3, "10 nm": 28.9, "20 nm": 20.9}}, "(110), with the current along [1-10]": {"film": {"5 nm": 28.8, "10 nm": 21.9, "20 nm": 17.9}, "line": {"5 nm": 45.2, "10 nm": 28.9, "20 nm": 20.9}}, "(110), with the current at right angles to [1-10]": {"film": {"5 nm": 21.6, "10 nm": 18.2, "20 nm": 16.2}, "line": {"5 nm": 30.9, "10 nm": 22.8, "20 nm": 18.4}}, "(111), with the current along [10-1]": {"film": {"5 nm": 31.4, "10 nm": 22.6, "20 nm": 18.0}, "line": {"5 nm": 45.9, "10 nm": 29.4, "20 nm": 21.3}}, "(111), with the current at right angles to [10-1]": {"film": {"5 nm": 31.4, "10 nm": 22.6, "20 nm": 18.0}, "line": {"5 nm": 41.3, "10 nm": 27.5, "20 nm": 20.5}}}, "mean_resistivity_of_a_10_nm_line": {"range_across_methods_as_percent_of_their_mean": 7.6, "over_copper's_in_the_same_functional": {"r²SCAN": 3.4, "PBEsol": 3.39, "RPBE": 3.38, "r²SCAN with spin–orbit coupling": 3.43}}, "mean_resistivity_of_a_5_nm_line": {"range_across_methods_as_percent_of_their_mean": 6.4, "over_copper's_in_the_same_functional": {"r²SCAN": 2.87, "PBEsol": 2.85, "RPBE": 2.82, "r²SCAN with spin–orbit coupling": 2.89}}, "run_times": ["r²SCAN relaxation of the crystal, with a search for lower electronic states, in the DFT code (4 atoms): 34 s on 32 vCPUs (Intel Xeon).", "PBEsol relaxation of the crystal, with a search for lower electronic states, in the DFT code (4 atoms): 30 s on 32 vCPUs (Intel Xeon).", "RPBE relaxation of the crystal, with a search for lower electronic states, in the DFT code (4 atoms): 31 s on 32 vCPUs (Intel Xeon).", "r²SCAN phonons and phonon-limited resistivity, in the DFT code (4 atoms): 454 s on 32 vCPUs (AMD EPYC 9755).", "PBEsol phonons and phonon-limited resistivity, in the DFT code (4 atoms): 393 s on 32 vCPUs (Intel Xeon).", "RPBE phonons and phonon-limited resistivity, in the DFT code (4 atoms): 55 s on one H100.", "r²SCAN with spin–orbit coupling phonons and phonon-limited resistivity, in the DFT code (4 atoms): 1,029 s on 32 vCPUs (AMD EPYC)."]}